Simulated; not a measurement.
{"formula": "PtF4", "space_group": "Fdd2", "property": "point defect", "of": {"defect": "F vacancy", "site": ["F", "16b", 0.1181, 0.0858, 0.7768]}, "method": {"name": "HSE06 supercell at one k-point, with the atoms held where r²SCAN left them after a search in PBEsol, and corrected for its size", "program": "VASP 6.6.1, with our DFT code for the band gap and the permittivities, and pydefect 0.10.1 for the correction", "known_error": "Seven anion vacancies' levels were 0.5 eV from measured ones on average."}, "notes": ["In such a compound of Pt, HSE06's gap may be too wide as well as too narrow, and the levels' depths err with it.", "The remaining notes are on the crystal's structure and ground state.", "In our tests on compounds of Rh, Ir, Pd, Pt or Au with oxygen or a halogen, the gap in r²SCAN was typically 30 to 50% narrower than HSE06's, which may itself be too wide.", "With spin–orbit coupling a gap in r²SCAN is usually too narrow, so it needn't be nearer the real one than the gap without."], "caution": "Some of these results are doubtful; see the notes after them.", "values": {"host_band_gap_eV": 3.43, "stable_charges": [0, -1], "further_charges_may_be_stable": true, "transition_levels": [{"charges": "0/-1", "above_valence_band_eV": 2.97, "below_conduction_band_eV": 0.46}]}, "structure": {"cell": {"a": 9.289, "b": 9.564, "c": 5.739}, "sites": [["Pt", "8a", 0, 0, 0], ["F", "16b", 0.1181, 0.0858, 0.7768], ["F", "16b", 0.1199, 0.0878, 0.2601]], "relaxed_in": "r²SCAN", "starting_structure": "a measured one from the Crystallography Open Database"}, "ground_state": {"method": "r²SCAN", "program": "our DFT code", "energy_above_hull_meV_per_atom": 0, "magnetic_order": "none"}, "notes_on_the_results": {"notes": ["Charges from +1 to −1 were calculated, in a supercell of 60 atoms whose images lie 9.6 Å apart. There, at one mean-value k-point, away from Γ, VASP relaxed six defect structures with PBEsol, and then, with r²SCAN, the best at each charge that the defect held. A relaxation stops, often at its first step in the second functional, once it is predicted to gain under 4 meV more in the first or 8 meV in the second, and that gain is counted. One that runs out of steps may have up to 50 meV left. The size correction (after Kumagai and Oba) uses a static permittivity of 3.4 to 5.0 by axis. Of two sites it is on the one that is lowest at a charge of +1, by 1.48 eV in PBEsol. Its other charges were started only there, and on another site its levels may differ.", "VASP then ran HSE06 on two of the defect's structures and on the perfect cell, with the atoms held. Those are the states that were stable in r²SCAN or might become so, and the hybrid hasn't tested any other charge. The valence-band top is the perfect cell's highest level, moved by r²SCAN's step from its k-point to the true top, and the gap of 3.4 eV is HSE06's by our DFT code. These values leave out spin–orbit coupling, which narrows the ground state's gap by 0.13 eV.", "As the Fermi level rises through the gap, the defect's charge goes from 0 to −1. (0/−1) lies 2.97 eV above the valence-band top and 0.46 eV below the conduction-band bottom. No positive state was found to be stable in the gap.", "Counting from the valence-band top, the study from r²SCAN's energies, in the same gap, has (0/−1) at 2.81 eV.", "At a charge of 0, with one unpaired electron and 81% of the atoms' spin on one Pt, its nearest Pt (at first 1.88 Å away) moves about 0.05 Å inwards. At a charge of −1, its nearest Pt (at first 1.88 Å away) moves about 0.2 Å inwards.", "At a charge of −1, HSE06 leaves a force of 0.7 eV/Å, net of any in the perfect cell, on an atom, so that state might gain up to some tenths of an eV by relaxing.", "The study in r²SCAN has this doubt. The charge +1 would be stable if its energy weren't taken to move with the valence-band top from r²SCAN to HSE06. In our runs HSE06 gave about two thirds of such defects a positive charge, so any level near that band may be wrong, and +1 may be stable."]}, "run_times": {"this_property": ["Our DFT code, r²SCAN single point (10 atoms, 72 k-points): 7 s on 4 vCPUs (AMD EPYC).", "Our DFT code, HSE06 single point with band energies (10 atoms, 105 k-points, bands at 3 k-points): 53 s on 16 vCPUs (AMD EPYC).", "Our DFT code, r²SCAN single point with band energies (10 atoms, 189 k-points, bands at 4 k-points): 26 s on 4 vCPUs (Intel Xeon).", "Our DFT code, r²SCAN DFPT Γ-point phonons, permittivity and Born charges with their ground state (10 atoms, 5×5×5 k-mesh, further k-points of its own for the field's response): 24 s on 16 vCPUs (AMD EPYC).", "pydefect, finite-size charge corrections, 7 runs: 2 to 3 s each on 4 vCPUs (AMD EPYC), summing to 19 s.", "Its runs, timed or not, include those on the perfect crystal, and the semilocal search for the defect's structures."]}}